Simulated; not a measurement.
{"formula": "C15H13BrO3S", "space_group": "P2_1", "property": "relaxed structure and formation energy", "method": {"name": "r²SCAN+rVV10", "program": "dft", "known_error": "On molecular and organic crystals with hydrogen in our tests, none with a Hubbard U, it put 14 formation energies 0.1 eV per atom below their measured enthalpies, and made volumes 5% too small, on average. Its competing phases and elements may have used any of our builds. Put on one zero, their energies agreed within 0.13 meV per atom in nine of ten, but about one magnetic run in fifty ended in another state."}, "notes": ["The hull is built from a list of measured and predicted phases of these elements, in the same method. Most of those were relaxed by a learned potential and then loosely by DFT, which in a few left the potential's cell as it was.", "The formation energy leaves out zero-point energy, which matters with so much hydrogen.", "The cohesive energy is relative to free atoms, and not to free molecules.", "An organic compound can lie far above the hull and still keep, since its bonds change only over high barriers.", "The groups are judged by their atoms' distances, and leave out bonds to metals.", "A label such as C1 counts that element's sites, in the structure's order.", "The formation energy is relative to graphite, H₂ molecules, O₂ molecules, orthorhombic S₈ and solid Br₂.", "Our list of phases has no other structure of this formula, so none was compared."], "caution": "Some of these results are doubtful; see the notes after them.", "structure": {"cell": {"a": 5.118, "b": 8.983, "c": 14.758, "beta": 94.41}, "sites": [["C", "2a", 0.0142, 0, 0.3704], ["C", "2a", 0.0466, 0.5715, 0.3553], ["C", "2a", 0.0781, 0.6662, 0.1754], ["C", "2a", 0.0878, 0.7234, 0.0888], ["C", "2a", 0.1608, 0.4608, 0.7083], ["C", "2a", 0.2141, 0.1152, 0.362], ["C", "2a", 0.2565, 0.7141, 0.2459], ["C", "2a", 0.2855, 0.2115, 0.2947], ["C", "2a", 0.2769, 0.8293, 0.0703], ["C", "2a", 0.3685, 0.3709, 0.699], ["C", "2a", 0.4041, 0.7761, 0.5908], ["C", "2a", 0.4491, 0.8206, 0.2281], ["C", "2a", 0.4557, 0.8764, 0.1393], ["C", "2a", 0.4712, 0.9817, 0.9632], ["C", "2a", 0.5026, 0.3023, 0.3209], ["H", "2a", 0.0497, 0.1858, 0.966], ["H", "2a", 0.0694, 0.0844, 0.8117], ["H", "2a", 0.0443, 0.4671, 0.3173], ["H", "2a", 0.0809, 0.5478, 0.4274], ["H", "2a", 0.1405, 0.1293, 0.6577], ["H", "2a", 0.1168, 0.5037, 0.7737], ["H", "2a", 0.2436, 0.8306, 0.5517], ["H", "2a", 0.3335, 0.4334, 0.0229], ["H", "2a", 0.4003, 0.3323, 0.631], ["H", "2a", 0.3985, 0.4591, 0.8736], ["H", "2a", 0.4186, 0.8844, 0.7231], ["H", "2a", 0.4417, 1.0071, 0.8911], ["H", "2a", 0.4576, 0.084, 1.0029], ["O", "2a", -0.0028, 0.4374, 0.5553], ["O", "2a", 0.2579, 0.664, 0.3322], ["O", "2a", 0.2717, 0.8788, 0.9827], ["S", "2a", 0.4215, 0.1422, 0.4589], ["Br", "2a", 0.1119, 0.2394, 0.1779]], "relaxed_in": "r²SCAN+rVV10", "before_relaxation": {"source": "a measured one from the Crystallography Open Database", "space_group": "P2_1", "cell": {"a": 5.224, "b": 9.326, "c": 14.897, "beta": 95.62}, "sites": [["C", "2a", 0.0062, 0, 0.372], ["C", "2a", 0.0607, 0.5784, 0.3519], ["C", "2a", 0.0862, 0.669, 0.1719], ["C", "2a", 0.0942, 0.7224, 0.0865], ["C", "2a", 0.1676, 0.4616, 0.7078], ["C", "2a", 0.2067, 0.1136, 0.3656], ["C", "2a", 0.262, 0.7167, 0.2433], ["C", "2a", 0.2728, 0.2075, 0.2994], ["C", "2a", 0.2793, 0.8271, 0.0687], ["C", "2a", 0.368, 0.3738, 0.6991], ["C", "2a", 0.4188, 0.7673, 0.5856], ["C", "2a", 0.4479, 0.8229, 0.2258], ["C", "2a", 0.4514, 0.8763, 0.1388], ["C", "2a", 0.4678, 0.9718, 0.9598], ["C", "2a", 0.4884, 0.2956, 0.3266], ["H", "2a", 0.0251, 0.1889, 0.9612], ["H", "2a", 0.0392, 0.0991, 0.817], ["H", "2a", 0.0625, 0.489, 0.3174], ["H", "2a", 0.0821, 0.5566, 0.4166], ["H", "2a", 0.1036, 0.1277, 0.663], ["H", "2a", 0.1386, 0.4985, 0.7654], ["H", "2a", 0.2757, 0.8156, 0.555], ["H", "2a", 0.3635, 0.4283, 0.0234], ["H", "2a", 0.3935, 0.342, 0.6401], ["H", "2a", 0.4264, 0.4477, 0.8728], ["H", "2a", 0.441, 0.8647, 0.7108], ["H", "2a", 0.449, 0.9924, 0.895], ["H", "2a", 0.4532, 0.0611, 0.9936], ["O", "2a", 0.0027, 0.4385, 0.5547], ["O", "2a", 0.2671, 0.6688, 0.3297], ["O", "2a", 0.2698, 0.8745, 0.9806], ["S", "2a", 0.413, 0.137, 0.4623], ["Br", "2a", 0.0963, 0.2354, 0.1828]]}}, "values": {"formation_energy_eV_per_atom": -0.122, "energy_above_hull_meV_per_atom": 263, "cohesive_energy_eV_per_atom": 4.94, "band_gap_eV": 1.85, "gap_is_direct": true, "least_direct_gap_eV": 1.85, "density_g_per_cm3": 1.73, "volume_Å3_per_atom": 10.25, "magnetic_order": "none", "covalent_groups_of_non_metals_per_formula_unit": {"C15H13BrO3S": 1}, "dimensions_of_bonding": 0, "is_polar": true, "nearest_neighbours_Å": {"C–H": 1.08, "C–O": 1.24, "C–C": 1.35, "C–S": 1.7, "C–Br": 1.89}, "neighbours": {"C1, C7 and C9": "1 O at 1.24 to 1.37 Å and 2 C at 1.38 to 1.47 Å", "C2 and C14": "3 H at 1.09 Å and 1 O at 1.42 to 1.43 Å", "C3, C4, C5, C10, C13 and C15": "1 H at 1.08 to 1.09 Å and 2 C at 1.35 to 1.45 Å (C–C–C 112 to 126°)", "C6": "2 C at 1.39 and 1.47 Å (136° apart) and 1 S at 1.73 Å", "C8": "2 C at 1.39 and 1.41 Å (114° apart) and 1 Br at 1.89 Å", "C11": "1 H at 1.08 Å, 1 C at 1.37 Å and 1 S at 1.70 Å (C–C–S 112°)", "C12": "3 C (2 at 1.41 and 1 at 1.44 Å)", "H1, H2, H3, H4, H5, H6, H7, H8, H9, H10, H11, H12 and H13": "1 C at 1.08 to 1.09 Å", "O1": "1 C at 1.24 Å", "O2 and O3": "2 C at 1.35 to 1.43 Å (116 to 118° apart)", "S": "2 C at 1.70 and 1.73 Å (93° apart)", "Br": "1 C at 1.89 Å"}, "lowest_mixture_of_other_formulas": [{"formula": "C", "share_of_atoms": 0.409}, {"formula": "(H3O)Br·2H2O", "space_group": "Cc", "share_of_atoms": 0.333, "formation_energy_eV_per_atom": -0.978, "structure_is_from": "the Materials Project"}, {"formula": "CH4", "space_group": "I-43m", "share_of_atoms": 0.227, "formation_energy_eV_per_atom": -0.258, "structure_is_from": "the Materials Project"}, {"formula": "S", "share_of_atoms": 0.03}], "energy_above_that_mixture_meV_per_atom": 263}, "measured": ["Measured at 173 K: a = 5.224 Å, b = 9.326 Å, c = 14.897 Å and β = 95.62° (Yathirajan et al., Acta Crystallographica E, 2006; COD 2210258). The relaxed volume is 6.3% smaller. In the measured cell, the relaxed fractional coordinates put every atom but H within 0.14 Å of its measured place, and every H within 0.29 Å. A measured place of H is often rough, above all where it was found with X-rays, which hardly see H and put it too near the atom that it is bonded to."], "notes_on_the_results": {"notes": ["DFT reaches this structure both by itself and after a learned potential has taken the relaxation's first steps. No distortion of lower symmetry was looked for, except any that an order of spins or orbitals brings, so the crystal may be unstable against one.", "Its volume ends 6% smaller than in the measured structure from which it began. The calculation leaves out thermal and zero-point expansion.", "The strongest bonds, judged by their lengths, form separate C₁₅H₁₃O₃SBr groups, and the shortest contact between those is H–O at 2.15 Å. Between atoms other than H it is C–C at 3.19 Å.", "No moments survive from a start with parallel spins.", "The band gap is direct, at a point near k = (0.5, 0.27, −0.46). Here k is in the reciprocal axes of the conventional cell.", "In our tests on crystals of molecules, so narrow a gap in r²SCAN+rVV10 was typically 25 to 40% narrower than HSE06's, which may itself be too narrow."]}, "run_times": {"relaxation_and_ground_state": ["The learned potential PET-MAD, first guess at the structure, which DFT may not use (66 atoms): 33 s on 4 vCPUs (Intel Xeon).", "r²SCAN+rVV10 single point, 2 runs (66 atoms, 16 k-points, spin-polarised): 22 s each on 16 vCPUs (AMD EPYC).", "r²SCAN+rVV10 relaxation, 4 runs (66 atoms): from 28 s (12 k-points, 7 steps) to 57 s (16 k-points, 13 steps) on 16 vCPUs (AMD EPYC), summing to 2.5 min.", "r²SCAN+rVV10 single point with band energies, 3 runs (66 atoms, 16 k-points): from 17 s (bands at 15 k-points) to 42 s (bands at 55 k-points) on 16 vCPUs (AMD EPYC), summing to 86 s.", "Together these used 77 vCPU-minutes."]}}